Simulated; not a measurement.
{"formula": "C4H21NO6", "space_group": "P2_1/m", "property": "relaxed structure and formation energy", "method": {"name": "r²SCAN+rVV10", "program": "dft", "known_error": "On molecular and organic crystals with hydrogen in our tests, none with a Hubbard U, it put 14 formation energies 0.1 eV per atom below their measured enthalpies, and made volumes 5% too small, on average. Its competing phases and elements may have used any of our builds. Put on one zero, their energies agreed within 0.13 meV per atom in nine of ten, but about one magnetic run in fifty ended in another state."}, "notes": ["The hull is built from a list of measured and predicted phases of these elements, in the same method. Most of those were relaxed by a learned potential and then loosely by DFT, which in a few left the potential's cell as it was.", "The formation energy leaves out zero-point energy, which matters with so much hydrogen, and in our tests those of compounds rich in N–H bonds lay 0.06 to 0.19 eV per atom below their measured enthalpies.", "The cohesive energy is relative to free atoms, and not to free molecules.", "An organic compound can lie far above the hull and still keep, since its bonds change only over high barriers.", "The groups are judged by their atoms' distances, and leave out bonds to metals.", "A label such as C1 counts that element's sites, in the structure's order.", "The formation energy is relative to graphite, H₂ molecules, O₂ molecules and N₂ molecules.", "Our list of phases has no other structure of this formula, so none was compared.", "In a crystal of molecules, the gap in r²SCAN+rVV10 was typically 35 to 45% narrower than by G₀W₀ in our tests."], "values": {"formation_energy_eV_per_atom": -0.668, "energy_above_hull_meV_per_atom": 41, "cohesive_energy_eV_per_atom": 3.85, "band_gap_eV": 4.95, "gap_is_direct": false, "least_direct_gap_eV": 5.08, "density_g_per_cm3": 1.23, "volume_Å3_per_atom": 7.53, "magnetic_order": "none", "covalent_groups_of_non_metals_per_formula_unit": {"C4H9N": 1, "H2O": 6}, "dimensions_of_bonding": 0, "is_polar": false, "nearest_neighbours_Å": {"H–O": 0.98, "H–N": 1.02, "C–H": 1.09}, "neighbours": {"C1": "2 H at 1.09 and 1.10 Å (108° apart), 1 N at 1.47 Å and 1 C at 1.53 Å (N–C–C 103°)", "C2": "2 H at 1.09 Å (108° apart) and 2 C at 1.53 and 1.55 Å (C–C–C 105°)", "H1": "1 N at 1.02 Å, facing 1 O at 2.01 Å (N–H···O 173°)", "H2, H4, H7, H9, H10 and H13": "1 O at 0.98 to 0.99 Å, facing 1 O at 1.65 to 1.72 Å (O–H···O 169 to 176°)", "H3": "1 O at 0.98 Å, facing 1 O at 1.77 Å (O–H···O 179°)", "H5": "1 O at 1.03 Å, facing 1 N at 1.63 Å (O–H···N 179°)", "H6, H8, H11 and H12": "1 C at 1.09 to 1.10 Å", "O1, O2, O3, O4 and O5": "2 H at 0.98 to 1.03 Å (104 to 107° apart)", "N": "1 H at 1.02 Å and 2 C at 1.47 Å (C–N–C 104°)"}, "lowest_mixture_of_other_formulas": [{"formula": "H2O", "space_group": "R-3", "share_of_atoms": 0.469, "formation_energy_eV_per_atom": -1.067, "structure_is_from": "the Materials Project"}, {"formula": "CH4", "space_group": "I-43m", "share_of_atoms": 0.234, "formation_energy_eV_per_atom": -0.258, "structure_is_from": "the Materials Project"}, {"formula": "NH3·H2O", "space_group": "Pbca", "share_of_atoms": 0.219, "formation_energy_eV_per_atom": -0.675}, {"formula": "C", "share_of_atoms": 0.078}], "energy_above_that_mixture_meV_per_atom": 41}, "measured": ["Measured at 150 K: a = 7.777 Å, b = 8.109 Å, c = 8.696 Å and β = 103.61° (Dobrzycki et al., Crystal Growth & Design, 2015; COD 4513599). The relaxed volume is 9.6% smaller. In the measured cell, the relaxed fractional coordinates put every atom but H within 0.09 Å of its measured place, and every H within 0.25 Å. A measured place of H is often rough, above all where it was found with X-rays, which hardly see H and put it too near the atom that it is bonded to.", "Measured: volume 8.27 Å³/atom (100 K, diffraction).", "Measured: volume 8.44 Å³/atom (190 K, diffraction)."], "structure": {"cell": {"a": 7.423, "b": 7.88, "c": 8.47, "beta": 103.34}, "sites": [["C", "4f", 0.1979, 0.1027, 0.1577], ["C", "4f", 0.2325, 0.1518, 0.3372], ["H", "2e", 0.0983, 0.25, 0.9531], ["H", "2e", 0.6535, 0.25, 0.6039], ["H", "2e", 0.6688, 0.25, 0.96], ["H", "2e", 0.8597, 0.25, 0.5899], ["H", "2e", 0.8776, 0.25, 0.0725], ["H", "4f", 0.1169, -0.0133, 0.1286], ["H", "4f", 0.1443, 0.1499, 0.7005], ["H", "4f", 0.1218, 0.1031, 0.39], ["H", "4f", 0.2927, 0.5895, 0.6176], ["H", "4f", 0.2936, 0.5933, 0.8024], ["H", "4f", 0.3301, 0.085, 0.1222], ["H", "4f", 0.3626, 0.0987, 0.4064], ["H", "4f", 0.4561, 0.1497, 0.7426], ["O", "2e", 0.0685, 0.25, 0.7109], ["O", "2e", 0.5378, 0.25, 0.7575], ["O", "2e", 0.7307, 0.25, 0.5233], ["O", "2e", 0.7393, 0.25, 0.0735], ["O", "4f", 0.2999, 0.5146, 0.7124], ["N", "2e", 0.0972, 0.25, 0.0734]], "relaxed_in": "r²SCAN+rVV10", "before_relaxation": {"source": "a measured one from the Crystallography Open Database", "space_group": "P2_1/m", "cell": {"a": 7.777, "b": 8.109, "c": 8.696, "beta": 103.61}, "sites": [["C", "4f", 0.1879, 0.1073, 0.1553], ["C", "4f", 0.2269, 0.1558, 0.3278], ["H", "2e", 0.093, 0.25, 0.968], ["H", "2e", 0.665, 0.25, 0.591], ["H", "2e", 0.681, 0.25, 0.979], ["H", "2e", 0.842, 0.25, 0.579], ["H", "2e", 0.855, 0.25, 0.069], ["H", "4f", 0.1144, 0.0063, 0.1359], ["H", "4f", 0.134, 0.17, 0.693], ["H", "4f", 0.1348, 0.1126, 0.3787], ["H", "4f", 0.294, 0.57, 0.633], ["H", "4f", 0.294, 0.571, 0.792], ["H", "4f", 0.2986, 0.088, 0.1206], ["H", "4f", 0.3434, 0.1126, 0.3851], ["H", "4f", 0.469, 0.167, 0.752], ["O", "2e", 0.0704, 0.25, 0.7079], ["O", "2e", 0.5365, 0.25, 0.7574], ["O", "2e", 0.7329, 0.25, 0.5259], ["O", "2e", 0.7409, 0.25, 0.0738], ["O", "4f", 0.3008, 0.5142, 0.713], ["N", "2e", 0.091, 0.25, 0.0729]]}}, "notes_on_the_results": {"notes": ["DFT reaches this structure both by itself and after a learned potential has taken the relaxation's first steps. No distortion of lower symmetry was looked for, except any that an order of spins or orbitals brings, so the crystal may be unstable against one.", "Its volume ends 10% smaller than in the measured structure from which it began. The calculation leaves out thermal and zero-point expansion.", "The strongest bonds, judged by their lengths, form separate C₄H₉N and H₂O groups, and the shortest contact between those is H–N at 1.63 Å. Between atoms other than H it is O–O at 2.64 Å.", "The relaxed crystal is itself among the listed phases, and the Materials Project or the COD lists a sample in its space group.", "No moments survive from a start with parallel spins.", "The band gap is indirect, from the zone-boundary point k = (0.5, 0, 0) to Γ. The least direct gap lies at Γ. Here k is in the reciprocal axes of the conventional cell."]}, "run_times": {"relaxation_and_ground_state": ["The learned potential PET-MAD, first guess at the structure, which DFT may not use (64 atoms): 26 s on 4 vCPUs (AMD EPYC).", "r²SCAN+rVV10 single point, 2 runs (64 atoms, 3×3×3 k-mesh, spin-polarised): 8 to 21 s each on 16 vCPUs.", "r²SCAN+rVV10 relaxation, 4 runs (64 atoms): from 5 s (18 k-points, 3 steps) to 25 s (3×3×3 k-mesh, 10 steps) on 16 vCPUs, summing to 59 s.", "r²SCAN+rVV10 single point with band energies, 2 runs (64 atoms, 3×3×3 k-mesh): 11 s (bands at 19 k-points) and 13 s (bands at 74 k-points) on 16 vCPUs (Intel Xeon).", "Together these used 32 vCPU-minutes."]}}